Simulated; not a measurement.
{"formula": "LiBr", "space_group": "Fm-3m", "property": "the electronic and static permittivities, Born charges and optical vibrations at Γ", "method": {"name": "the dielectric response, starting from the crystal as relaxed in RPBE", "program": "our DFT code", "run_in": "RPBE", "as_run": ["Our DFT code calculated the response to a field and the vibrations at Γ by perturbation theory in RPBE, for the relaxed crystal."], "by_quantity": ["birefringence: RPBE, of the electrons alone, at long wavelengths; in size", "refractive index: RPBE, of the electrons alone, at long wavelengths"], "in_general": "Perturbation theory gives the electronic permittivity and, except in most magnets, the Born charges. Where it can't take the ground state's functional, another stands in. Harmonic vibrations give the ions' part. Against measurements, r²SCAN's electronic permittivity was typically 5% off (HSE06's 2%), at worst 31% high or 66% low, and the top frequency 3%. Across 120 crystals, r²SCAN's static permittivity was typically 4% off below 20, and 21% above. Our DFT code gives the electrons' response and force constants. A repeat uses VASP. Our own scripts take slopes where runs give only forces or Berry phases, impose symmetry and sum rules, find the modes, and apply Gonze and Lee's formulas."}, "notes": ["Our DFT code calculated the response to a field and the vibrations at Γ by perturbation theory in RPBE, for the relaxed crystal."], "structure": {"cell": {"a": 5.625}, "sites": [["Li", "4a", 0, 0, 0], ["Br", "4b", 0.5, 0.5, 0.5]], "relaxed_in": "RPBE", "starting_structure": "a measured one from the Crystallography Open Database"}, "values": {"electronic_permittivity": 3.25, "static_permittivity": 27.7, "refractive_index": 1.803, "birefringence": 0, "lowest_optical_vibration_at_Γ_in_cm⁻¹": 105, "highest_vibration_at_Γ_without_the_longitudinal_shift_in_cm⁻¹": 105, "highest_vibration_at_Γ_with_the_longitudinal_shift_in_cm⁻¹": 308}, "notes_on_the_results": {"notes": ["Electronic permittivity ε∞, with the ions held: 3.25. Well below the gap and above the vibrations, the mean gives a refractive index of 1.803.", "Born charges in e, as means over directions: Li +1.25, Br −1.25.", "Static permittivity, with the ions free and the cell held: 27.7. The ions' part comes from the vibration at 105 cm⁻¹, whose kinetic energy is 92% Li.", "Optical vibrations at Γ, without the longitudinal shift, in cm⁻¹: 105* (×3). Those marked * are infrared-active. With the field that a long polar wave brings, the highest frequency in any direction is 308 cm⁻¹."]}, "run_times": {"this_calculation": ["Our DFT code, RPBE DFPT Γ-point phonons, permittivity and Born charges with their ground state (2 atoms, 6×6×6 k-mesh, 6×6×6 k-mesh for the field's response in a reduced basis): 5 s on 4 vCPUs (Intel Xeon)."]}}